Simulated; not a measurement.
{"formula": "Hf3NbO", "space_group": "Pm-3m", "property": "surface energy and work function", "of": {"face": "(1 1 1)", "termination": "half a plane of O, with Hf3Nb at 1.28 Å beneath it as cut"}, "method": {"name": "r²SCAN on a slab", "program": "dft", "known_error": "In our r²SCAN tests, work functions were 0.2 eV too low on average and up to 0.7 (37 faces of 16 crystals), and five elements' mean surface energies within 21% of measurement; compounds' are untested."}, "notes": ["The surface stress is rough: in our test on one face of a metal, it went from 0.8 to 1.9 N/m with the mesh and the thickness.", "The cut leaves half of one plane on each side, and a face that ends in a whole plane can have very different values.", "The cut breaks 17.6 Hf–Hf (3.14 Å), 17.6 Hf–Nb (3.14 Å) and 8.8 Hf–O (2.22 Å) bonds per nm², for the two new faces together.", "The slab is bare and stoichiometric. A learned potential (PET-OMat) chose its cut and starting positions, from which r²SCAN relaxed it, with its middle held. A reconstruction may have been missed, and no other thickness was tried.", "The values leave out spin–orbit coupling."], "values": {"surface_energy_J_per_m2": 2.02, "work_function_eV": 4.31, "tensile_surface_stress_averaged_over_directions_N_per_m": 2.0, "outer_atoms_move_out_from_slab_middle_A": {"O": -0.2}}, "structure": {"cell": {"a": 4.442}, "sites": [["Hf", "3c", 0, 0.5, 0.5], ["Nb", "1a", 0, 0, 0], ["O", "1b", 0.5, 0.5, 0.5]], "relaxed_in": "r²SCAN", "starting_structure": "a calculated one from the Alexandria database", "slab": {"atoms": 60, "thickness_A": 15.4, "surface_cell": {"a": 6.28, "b": 10.88, "gamma": 90.0}}}, "ground_state": {"method": "r²SCAN", "program": "dft", "energy_above_hull_meV_per_atom": 87, "magnetic_order": "none"}, "notes_on_the_results": {"notes": ["Another cut of this face gives 2.0 J/m², as the mean of its two sides."]}, "run_times": {"this_property": ["The learned potential PET-OMat, first guess at the structure, which DFT may not use (5 atoms): 11 s on 4 vCPUs (AMD EPYC).", "The learned potential PET-OMat, screening and relaxations of candidate slabs, 3 runs (at most 112 atoms): from 47 s (1 face) to 2.2 min (7 faces) on 16 vCPUs (AMD EPYC), summing to 4.1 min.", "r²SCAN relaxation in a fixed cell (20 atoms, 81 k-points, cell with vacuum, 5 steps): 53 s on 4 vCPUs (Intel Xeon 6975P-C).", "r²SCAN relaxation in a fixed cell (30 atoms, 36 k-points, cell with vacuum, 5 steps): 2.0 min on 16 vCPUs (Intel Xeon).", "r²SCAN single point (20 atoms, 169 k-points, cell with vacuum): 53 s on 16 vCPUs (Intel Xeon).", "r²SCAN single point, 3 runs: from 10 s (5 atoms, 2,535 k-points) to 2.9 min (30 atoms, 81 k-points, cell with vacuum) on 4 vCPUs, summing to 3.5 min.", "r²SCAN relaxation in a fixed cell, 3 runs (cell with vacuum, 5 steps): from 53 s (25 atoms, 54 k-points) to 5.0 min (60 atoms, 24 k-points) on 16 vCPUs, summing to 7.1 min.", "r²SCAN single point, 3 runs: from 23 s (10 atoms, 1,323 k-points) to 89 s (25 atoms, 117 k-points, cell with vacuum) on 16 vCPUs (AMD EPYC), summing to 3.3 min.", "r²SCAN single point, 2 runs: 37 s (5 atoms, 2,457 k-points) and 3.5 min (10 atoms, 1,170 k-points) on 4 vCPUs.", "r²SCAN single point (60 atoms, 45 k-points, cell with vacuum): 5 s on one H100 GPU.", "Together these used 5.2 vCPU-hours and 5 s of an H100.", "These runs were for 5 cuts of its faces together."]}}